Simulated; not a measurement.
{"fragment": "SiH3OH", "formula": "SiH4O", "face": "Mo₃Si(110)", "about": "Part of a network of reactions for the thermal atomic layer deposition of Mo3Si on itself. The slab was cut from the crystal at rev-vdW-DF2's lattice (a = 4.891 Å), and is 6.7 Å thick, with its lowest 44% of atoms held and Si outermost. In rev-vdW-DF2 it had the lowest surface energy of 15 endings of 5 low-index faces that aren't polar, each in its smallest cell, at chemical potentials midway between those of the film's equilibria with its two neighbouring solids. In rev-vdW-DF2's tests of this slab with Cl, CO and an adatom, a finer k-mesh than the energies' moved an energy of adsorption by up to 0.008 eV (0.5%), a wider cell (where the site was the same) by 0.005 eV (0.3%), and more held layers by 0.05 eV (3.1%), where the percentages are of those energies' mean size.", "method": "Plane-wave PAW DFT. rev-vdW-DF2 made the structures and vibrations, from starts that learned potentials proposed, and r²SCAN+rVV10, optB88-vdW and RPBE are single points on those structures. optB88-vdW is close kin to rev-vdW-DF2, so their agreement shows little, and RPBE has no dispersion, so it binds large fragments too weakly. A star marks what is adsorbed. Each fragment is alone in its cell on a clean face, where a film that grows is crowded and rough. Energies are electronic, with no zero-point energy unless they say so. The slab is Mo48Si24, with its lowest 32 atoms held, in a cell of 1.35 nm² by 22.5 Å, with a dipole correction. Its k-mesh is 2×2 shifted for structures and 3×3 shifted for energies, which are extrapolated from a Gaussian smearing of 0.2 eV. Each energy had a search for lower electronic states. rev-vdW-DF2's also tested for a magnet, and the other methods have spin only where it found one. Free molecules and solids were relaxed in rev-vdW-DF2 too, in cells and meshes of their own, and each method has one cutoff for them and the slab. Atoms count as bonded within 1.22 times the sum of their covalent radii plus 0.1 Å, and hollows of different stacking aren't told apart. Wavenumbers are with the slab held still, so by the reduced mass the stretch of a bond to one of its atoms is too low, by up to about half where that atom is much the lighter.", "search": "The learned potential PET-MAD relaxed 40 starts, which were made by bringing the free molecule down onto the face, and as that could put its centre on the slab, 24 more that were docked. It then tried 16 changes to the lowest. Another learned potential relaxed 96 more starts. DFT relaxed 5 of the proposed structures.", "known_errors": ["Against 9 binding energies of H, O and small molecules on Ru, Rh and Ir, derived from measurements, the mean absolute error was 0.33 eV (29% of the mean size) in rev-vdW-DF2, 0.49 (43%) in r²SCAN+rVV10, 0.33 (29%) in optB88-vdW and 0.29 (25%) in RPBE. In rev-vdW-DF2, all of them were too strong. RPBE's error is mostly that of NH₃ and two alkanes, which it binds too weakly or not at all. In rev-vdW-DF2, 7 differences between them of over 0.2 eV (0.61 on average) were 25% off, and 100% had the right sign. So rev-vdW-DF2 missed our pass mark (0.2 eV and 25%, with differences under 50% off and 85% right in sign). Trends between faces are barely tested. No measured case had a halogen, a precursor or a large ligand, or was on Mo or a compound.", "A random 75 early fragments were searched again, about three times as hard and from another seed. In rev-vdW-DF2 that found a state over 0.1 eV lower (3% of a mean formation energy) in 6 of them, by at most 0.8 eV. The larger ones among them had had about 50 to 65 starts on PET-MAD, where later ones have 112."], "adsorption_energy_eV": {"reaction": "SiH3OH(g) → SiH3OH*", "rev-vdW-DF2": -1.57, "r²SCAN+rVV10": -1.72, "optB88-vdW": -1.44, "RPBE": -0.96, "range": "0.76 eV, 53% of their mean size (0.28 eV without RPBE)", "signs": "agree"}, "formation_energy_eV": {"reaction": "H2O(g) + SiH4(g) → SiH3OH* + H2(g)", "rev-vdW-DF2": -2.21, "r²SCAN+rVV10": -2.39, "optB88-vdW": -2.12, "RPBE": -1.46, "range": "0.93 eV, 45% of their mean size (0.27 eV without RPBE)", "signs": "agree"}, "desorption": {"about": "Whole, by detailed balance with an ideal gas, assuming that every collision sticks with no barrier, on 15 sites a nm². It may react sooner. The adsorbate's atoms vibrate harmonically on a rigid slab, with imaginary modes and those under 50 cm⁻¹ raised to that, which understates the entropy of what is loosely bound.", "°C": [200, 300, 400], "rev-vdW-DF2_zero_point_change_on_adsorbing_eV": 0.02, "free_energy_of_adsorption_at_10_Pa_eV": {"rev-vdW-DF2": [-0.26, 0.01, 0.28], "r²SCAN+rVV10": [-0.4, -0.13, 0.13], "optB88-vdW": [-0.12, 0.15, 0.41], "RPBE": [0.35, 0.62, 0.89]}, "log10_rate_constant_per_s": {"rev-vdW-DF2": [1.3, 4.1, 6.1], "r²SCAN+rVV10": [-0.2, 2.8, 5.0], "optB88-vdW": [2.8, 5.3, 7.1], "RPBE": [7.8, 9.5, 10.7], "range": [8.0, 6.7, 5.7], "range_without_RPBE": [3.0, 2.5, 2.1]}}, "in_rev-vdW-DF2": {"bonded": "Si to 2 Mo and 2 Si; H to 1 Mo (×2)", "bonds_to_the_slab_Å": {"Si3–Mo(s)": [2.67, 2.67], "Si3–Si(s)": [2.76, 2.82], "H4–Mo(s)": [1.81], "H6–Mo(s)": [1.81]}, "own_bonds_Å": {"O1–H2": 0.97, "O1–Si3": 1.66, "Si3–H4": 1.71, "Si3–H5": 1.49, "Si3–H6": 1.72}, "bader_charge_e": -0.32, "bader_charges_e": {"O1": -1.37, "H2": 0.56, "Si3": 2.17, "H4": -0.52, "H5": -0.64, "H6": -0.52}, "work_function_eV": {"clean": 4.7, "with_it": 4.9}, "d_band_centre_of_the_bonded_atoms_when_clean_eV": -0.28, "largest_move_of_a_slab_atom_Å": 0.17, "wavenumbers_cm-1": "96 100 197 218 272 289 556 625 727 775 807 882 1097 1137 1562 1583 2133 3684", "poses_and_their_eV_above_it_on_the_structures_mesh": [["Si to 2 Mo and 2 Si; H to 1 Mo (×2)", 0.0], ["O to 1 Mo; Si to 2 Mo and 2 Si; H to 1 Mo", 0.32], ["O to 1 Mo; Si to 2 Mo and 1 Si; H to 1 Mo", 0.4]], "structure_Å": "O1 0.00 0.00 2.93; H2 0.93 0.10 2.66; Si3 -1.13 -0.30 1.75; H4 -1.66 1.28 1.38; H5 -2.31 -0.61 2.61; H6 -0.64 -1.90 1.37; Mo(s) -0.71 -1.78 -0.43; Mo(s) -1.50 1.20 -0.42; Si(s) -3.13 -0.94 -0.05; Si(s) 0.92 0.36 -0.06"}, "run_times": ["a search for a fragment's poses with the learned potential PET-MAD (78 atoms): 429 s on 16 vCPUs (AMD EPYC).", "relaxations with a learned potential, and not DFT (78 atoms): 22 s on one shared H100.", "rev-vdW-DF2 relaxation of a slab, 6 runs (72 to 78 atoms): 31 to 218 s each on 16 vCPUs (AMD EPYC).", "rev-vdW-DF2 single point on a slab, with a search for lower electronic states, 3 runs (72 to 78 atoms): 19 to 293 s each on 16 vCPUs (AMD EPYC).", "r²SCAN+rVV10 single point on a slab, with a search for lower electronic states, 2 runs (72 to 78 atoms): 95 to 218 s each on 16 vCPUs (AMD EPYC).", "optB88-vdW single point on a slab, with a search for lower electronic states, 2 runs (72 to 78 atoms): 30 to 83 s each on 16 vCPUs (AMD EPYC).", "RPBE single point on a slab, with a search for lower electronic states, 2 runs (72 to 78 atoms): 39 to 54 s each on 16 vCPUs (AMD EPYC).", "rev-vdW-DF2 force constants of an adsorbate by finite differences in the DFT code (78 atoms): 652 s on 16 vCPUs (AMD EPYC)."]}